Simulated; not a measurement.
{"formula": "BaNi(SeO3)2", "space_group": "C2/c", "property": "Bader charges", "method": {"name": "r²SCAN+U (U = 2.4 eV on Ni), with Bader's analysis of the density", "program": "our DFT code", "known_error": "In our tests on over 100 crystals, our DFT code's and VASP's mean charges of an element differed by 0.01 e in the median, and by about 0.3 e at most, in perchlorates, where our DFT code's match a calculation with all the electrons."}, "notes": ["A Bader charge is not an oxidation state: in a salt it's usually smaller, and in an alloy it also counts how the atoms share the space.", "Our own script averages the atoms' charges, and gives any maximum of the density on a bond between two like atoms of a non-metal or metalloid to those atoms.", "The remaining notes are on the crystal's structure and ground state.", "In our tests on oxides of divalent Mn or Ni, the gap in r²SCAN with a U was mostly too narrow, by up to 1.8 eV.", "r²SCAN+U can choose the wrong magnetic order, or give one to a crystal that really has none."], "caution": "The crystal's structure or ground state is in some doubt; see the notes after the results.", "values": {"mean_charges_e": {"Ba": 1.7, "Ni": 1.3, "Se": 2.04, "O": -1.18}, "mean_basin_volumes_Å3": {"Ba": 25.0, "Ni": 10.3, "Se": 14.7, "O": 15.9}}, "structure": {"cell": {"a": 7.824, "b": 5.202, "c": 15.921, "beta": 97.52}, "sites": [["Ba", "4e", 0, 0.0185, 0.25], ["Ni", "4a", 0, 0, 0], ["Se", "8f", 0.1619, 0.4965, 0.4104], ["O", "8f", 0.0676, 0.209, 0.906], ["O", "8f", 0.0062, 0.2949, 0.0811], ["O", "8f", 0.189, 0.4592, 0.3084]], "relaxed_in": "r²SCAN+U (U = 2.4 eV on Ni)", "starting_structure": "a calculated one from the Open Quantum Materials Database"}, "ground_state": {"method": "r²SCAN+U", "program": "our DFT code", "energy_above_hull_meV_per_atom": 68, "magnetic_order": "ferromagnetic", "kind_of_order_is_decided_in_this_method": false}, "notes_on_the_results": {"notes": ["The remaining notes are on the crystal's structure and ground state.", "The crystal lies 68 meV per atom above another structure of this formula, one built by analogy with a form of BaCoSe₂O₆, in space group Pnma.", "The magnetic order is undecided, since the lowest states are too close to rank with confidence."]}, "run_times": {"this_property": ["Our DFT code, r²SCAN+U single point with Bader charges (20 atoms, 128 k-points, spin-polarised): 45 s on 16 vCPUs (AMD EPYC)."]}}